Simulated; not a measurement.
{"formula": "C4H10INO", "space_group": "P2_1/c", "property": "effective masses", "method": {"name": "r²SCAN+rVV10 without spin–orbit coupling or phonons, as the bare bands' conductivity masses, averaged over each edge's carriers at 300 K", "program": "The DFT code and BoltzTraP2 26.3.1"}, "notes": ["A carrier's mass is the harmonic mean over directions.", "The distance to the next band is the least at one k-point, among the states within 0.1 eV of the edge.", "A density-of-states mass gives the effective density of states at 300 K, and can lie under the conductivity mass where a band isn't parabolic.", "Spin–orbit coupling on its heavy atoms can change the masses markedly.", "The remaining notes are on the crystal's structure and ground state.", "In a crystal of molecules, the gap in r²SCAN+rVV10 was typically 35 to 45% narrower than by G₀W₀ in our tests.", "With spin–orbit coupling a gap in r²SCAN+rVV10 is usually too narrow, so it needn't be nearer the real one than the gap without."], "caution": "Some of these results are doubtful; see the notes after them.", "structure": {"cell": {"a": 6.559, "b": 10.285, "c": 10.058, "beta": 98.92}, "sites": [["C", "4e", 0.1749, 0.0245, 0.1953], ["C", "4e", 0.178, 0.7153, 0.7167], ["C", "4e", 0.2984, 0.0074, 0.0815], ["C", "4e", 0.3019, 0.7188, 0.6021], ["H", "4e", 0.0098, 0.0281, 0.158], ["H", "4e", 0.0131, 0.7226, 0.6791], ["H", "4e", 0.1111, 0.5813, 0.8585], ["H", "4e", 0.2208, 0.1124, 0.2528], ["H", "4e", 0.2236, 0.7072, 0.2894], ["H", "4e", 0.2609, 0.0859, 0.009], ["H", "4e", 0.2657, 0.6916, 0.0458], ["H", "4e", 0.3621, 0.5849, 0.8405], ["H", "4e", 0.4644, 0.0117, 0.1201], ["H", "4e", 0.4682, 0.7174, 0.64], ["O", "4e", 0.2495, 0.6124, 0.5128], ["N", "4e", 0.2118, 0.5884, 0.7891], ["I", "4e", 0.2568, 0.1169, 0.5859]], "relaxed_in": "r²SCAN+rVV10", "starting_structure": "a measured one from the Crystallography Open Database"}, "values": {"electron_mass_mₑ": 0.94, "electron_masses_by_direction_mₑ": {"at 3° from the normal to the ab plane": 0.57, "along b": 0.95, "at 3° from a": 2.6}, "electron_density_of_states_mass_mₑ": 1.1, "effective_density_of_conduction_states_at_300_K_per_cm3": 2.8e+19, "conduction_bottom_at": "Γ", "distance_to_the_next_conduction_band_eV": 0.33, "hole_mass_mₑ": 16, "hole_masses_by_direction_mₑ": {"normal to the bc plane": 8.6, "along b": 22, "along c": 40}, "hole_density_of_states_mass_mₑ": 9.6, "effective_density_of_valence_states_at_300_K_per_cm3": 7.4e+20, "valence_top_at": "Γ", "distance_to_the_next_valence_band_eV": 0.0}, "ground_state": {"method": "r²SCAN+rVV10", "program": "dft", "energy_above_hull_meV_per_atom": 148, "magnetic_order": "none"}, "notes_on_the_results": {"notes": ["The remaining notes are on the crystal's structure and ground state.", "Its volume ends 5% smaller than in the measured structure from which it began. The calculation leaves out thermal and zero-point expansion."], "on_the_method": {"known_error": "We have no test on crystals of molecules or on bands as narrow as its holes', whose masses depend strongly on the functional, and whose real carriers often hop as small polarons."}}, "run_times": {"this_property": ["r²SCAN+rVV10 single point with band energies, 5 runs (68 atoms, 16 k-points): from 26 s (bands at 30 k-points) to 85 s (bands at 320 k-points) on 16 vCPUs (Intel Xeon), summing to 5.3 min.", "BoltzTraP2, band interpolation and Boltzmann transport (68 atoms, 10 bands, 453 irreducible k-points): 4 s on 4 vCPUs (Intel Xeon).", "Together these used 85 vCPU-minutes."]}}